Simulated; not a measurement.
{"formula": "Pb2CuO2Cl2", "space_group": "I4/mmm", "property": "Bader charges", "method": {"name": "r²SCAN+U+rVV10 (U = 3 eV on Cu), with Bader's analysis of the density", "program": "our DFT code", "known_error": "In our tests on over 100 crystals, our DFT code's and VASP's mean charges of an element differed by 0.01 e in the median, and by about 0.3 e at most, in perchlorates, where our DFT code's match a calculation with all the electrons."}, "notes": ["A Bader charge is not an oxidation state: in a salt it's usually smaller, and in an alloy it also counts how the atoms share the space.", "Our own script averages the atoms' charges, and gives any maximum of the density on a bond between two like atoms of a non-metal or metalloid to those atoms.", "The values leave out spin–orbit coupling.", "The remaining notes are on the crystal's structure and ground state.", "In our tests on ten oxides and oxychlorides of divalent Cu, the gap in r²SCAN with a U missed measured ones by 0.4 eV on average, and was from 1.0 too narrow to 0.4 too wide.", "r²SCAN+U+rVV10 can choose the wrong magnetic order, or give one to a crystal that really has none.", "Where Cu is beyond divalent, the gap and the moments can be false: r²SCAN with a U gave both to LaCuO₃, whose films are paramagnetic metals (Wang et al., arXiv:2504.07369, 2025)."], "structure": {"cell": {"a": 3.976, "c": 15.868}, "sites": [["Pb", "4e", 0, 0, 0.393], ["Cu", "2a", 0, 0, 0], ["O", "4c", 0, 0.5, 0], ["Cl", "4e", 0, 0, 0.1796]], "relaxed_in": "r²SCAN+U+rVV10 (U = 3 eV on Cu)", "starting_structure": "a calculated one from the Materials Project"}, "values": {"mean_charges_e": {"Pb": 1.36, "Cu": 1.13, "O": -1.22, "Cl": -0.7}, "mean_basin_volumes_Å3": {"Pb": 20.3, "Cu": 9.5, "O": 11.7, "Cl": 26.0}}, "ground_state": {"method": "r²SCAN+U+rVV10", "program": "our DFT code", "energy_above_hull_meV_per_atom": 32, "magnetic_order": "antiferromagnetic"}, "run_times": {"this_property": ["Our DFT code, r²SCAN+U+rVV10 single point with Bader charges (14 atoms, 160 k-points, spin-polarised): 2.1 min on 16 vCPUs (Intel Xeon)."]}}